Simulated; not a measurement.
{"formula": "Cu2ZrSe2S", "space_group": "C2/m", "property": "elastic stiffness", "method": {"name": "r²SCAN, from the stresses under strains of about 1% with the atoms relaxed, at 0 K", "program": "dft", "known_error": "In our tests of r²SCAN on semiconductors and insulators without moments, the bulk modulus was typically 6% from the measured one (167 crystals), and the shear modulus 4%, mostly too high (57)."}, "notes": ["The constants are the independent ones, in Voigt's notation, with x along a and y in the plane of a and b.", "The first three moduli are a polycrystal's, as Hill's means of Reuss's and Voigt's bounds, and they give the sound speeds and the Debye temperature. The hydrostatic bulk modulus is a single crystal's, in the limit of zero pressure. The minimum conductivity is Cahill's estimate of what vibrations alone would carry in the same solid fully disordered, at high temperature, and isn't the crystal's.", "An elastically stable crystal can still have unstable vibrations.", "The remaining notes are on the crystal's structure and ground state.", "r²SCAN puts Cu's and Ag's filled d levels too high, so such a compound's gap is typically 0.6 to 1.1 eV too narrow, and can close."], "caution": "The crystal's structure or ground state is in some doubt; see the notes after the results.", "values": {"bulk_modulus_GPa": 49.9, "shear_modulus_GPa": 22.3, "young_modulus_GPa": 58.1, "poisson_ratio": 0.31, "elastically_stable": true, "elastic_constants_GPa": {"C11": 104, "C12": 35.8, "C13": 34.8, "C22": 116, "C23": 33.1, "C33": 62.2, "C44": 15.6, "C55": 21.4, "C66": 22.3, "C15": 16.9, "C25": 8.5, "C35": 7.8, "C46": 2.0}, "density_g_per_cm3": 5.43, "hydrostatic_bulk_modulus_GPa": 45.5, "bulk_modulus_bounds_GPa": [45.5, 54.4], "shear_modulus_bounds_GPa": [20.7, 23.8], "universal_anisotropy_index": 0.93, "bulk_over_shear_modulus": 2.24, "young_moduli_along_x_y_z_GPa": [74.8, 94.8, 46.1], "linear_compressibilities_along_x_y_z_per_TPa": [5.92, 4.18, 11.9], "longitudinal_sound_speed_km_per_s": 3.83, "transverse_sound_speed_km_per_s": 2.03, "mean_sound_speed_km_per_s": 2.26, "debye_temperature_K": 245, "minimum_lattice_thermal_conductivity_W_per_m_K": 0.58}, "structure": {"cell": {"a": 19.306, "b": 3.839, "c": 6.833, "beta": 99.41}, "sites": [["Cu", "4i", 0.0487, 0, 0.1611], ["Cu", "4i", 0.2916, 0, 0.5632], ["Zr", "4i", 0.3537, 0, 0.9669], ["Se", "4i", 0.078, 0, 0.8173], ["Se", "4i", 0.2463, 0, 0.2172], ["S", "4i", 0.4096, 0, 0.6732]], "relaxed_in": "r²SCAN", "starting_structure": "a calculated one from the Open Quantum Materials Database"}, "ground_state": {"method": "r²SCAN", "program": "dft", "energy_above_hull_meV_per_atom": 9, "magnetic_order": "none"}, "notes_on_the_results": {"notes": ["The remaining notes are on the crystal's structure and ground state.", "The crystal lies 9 meV per atom above another structure of this formula, one from OQMD in space group C2/m too but with its atoms arranged differently."]}, "run_times": {"this_property": ["r²SCAN relaxation in a fixed cell for the elastic constants, 9 runs (12 atoms, 225 k-points): from 20 s (3 steps) to 89 s (6 steps) on 16 vCPUs, summing to 7.7 min.", "r²SCAN single point for the elastic constants (12 atoms, 225 k-points): 13 s on 16 vCPUs (AMD EPYC).", "Together these used 2.1 vCPU-hours."]}}